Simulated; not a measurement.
{"formula": "CsBe2(BO3)F2", "space_group": "R32", "property": "spin–orbit splittings at the band edges", "method": {"name": "r²SCAN with spin–orbit coupling", "program": "dft", "known_error": "In our tests on 11 semiconductors with no atom heavier than tellurium, r²SCAN's split-off energies were typically 5% under the measured ones (in Carrier and Wei, arXiv:cond-mat/0403409), while its gaps are usually too narrow, and its spin splittings have had only one test against measurement (Sakano et al., arXiv:1205.3005)."}, "notes": ["The bands, and so the gap, were made self-consistent with spin–orbit coupling, with no atom moved.", "Coordinates of k are in the reciprocal axes of the conventional cell.", "The remaining notes are on the crystal's structure and ground state.", "The gap in r²SCAN is typically 20 to 30% too narrow, by our tests."], "values": {"r²SCAN_gap_without_the_coupling_eV": 6.67, "r²SCAN_gap_with_the_coupling_eV": 6.67, "valence_top_at": "near k = (0, 0, 1.25)", "conduction_bottom_at": "Γ", "valence_spin_splitting_meV": 9, "valence_spin_splitting_coefficient_α_eV_Å": 0.06, "conduction_spin_splitting_meV": 0, "conduction_spin_splitting_coefficient_α_eV_Å": "under 0.05"}, "measured": ["Measured: optical gap 8.23 eV (UV absorption edge)."], "structure": {"cell": {"a": 4.459, "c": 21.36}, "sites": [["Cs", "3a", 0, 0, 0], ["Be", "6c", 0, 0, 0.1925], ["B", "3b", 0, 0, 0.5], ["O", "9e", 0.3079, 0, 0.5], ["F", "6c", 0, 0, 0.2642]], "relaxed_in": "r²SCAN", "starting_structure": "a measured one from the Crystallography Open Database"}, "ground_state": {"method": "r²SCAN", "program": "dft", "energy_above_hull_meV_per_atom": 0, "magnetic_order": "none"}, "notes_on_the_results": {"notes": ["Without the coupling, neither edge is a threefold level that lies clear of the other bands, so no split-off energy is given.", "Spins at the valence edge: the band's two branches lie 8.7 meV apart. The edge lies 0.074 Å⁻¹ from the zone-boundary point k = (0, 0, 1.5), where time reversal makes them meet, and 3.3 meV higher than the band there. Near that point they part by 2αk, with a linear coefficient α of 0.06 eV Å along [0 0 1] and next to nothing across it. The spins keep mostly to one axis, along [0 0 1]. Their component along it makes up 100% of their squared length, with each direction of k weighted by its splitting squared. Rashba's pattern makes up 0% of the spins' squared length, with the same weights.", "Spins at the conduction edge: the band's two branches lie within 1 meV of each other. Near Γ they have no splitting that is linear in k, or one with a coefficient under 0.05 eV Å."]}, "run_times": {"this_property": ["r²SCAN+SOC single point with band energies (9 atoms, 108 k-points, with a search for the band edges over many further k-points): 7 s on 16 vCPUs (AMD EPYC)."]}}